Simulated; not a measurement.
{"formula": "Sc2ZrRu", "space_group": "Immm", "property": "orbital make-up of the electronic states", "method": {"name": "r²SCAN, with Löwdin's projections of the states", "program": "our DFT code", "known_error": "In our tests on 61 crystals, our DFT code and VASP agreed within 0.05 eV on a centre and 1 point on a share nine times in ten, but another choice of orbitals often changes a share by 10 to 60% of itself, and typically moves a centre by 0.1 eV, or by 0.3 for an early metal's d and 0.7 for a metal's p."}, "notes": ["Our DFT code projects the states on free atoms' orbitals, made orthogonal by Löwdin's method, and our own script averages over energy, so counts and shares are approximate.", "A shell's centre is the mean energy of the middle 80% of its filled states, over all its element's atoms, and its marks are the means around their 10% and 90% points. Its count includes its share of the bonds, so a formally empty shell has one too.", "Energies are from the Fermi level, and states are counted down to −12 eV, or −17 for Sc 3d and Zr 4d. A shell may have gaps between its marks, so its centre is a mean and needn't be a level. Weight in a distant band can pull a mark far out, and the centre too.", "Densities of states are of both spins, and are converged to about 5%, except beside narrow peaks and in dips. Those at the Fermi level are averaged over about 0.1 eV, so beside a steep edge they take in its tail.", "The rest of the states lies in shells that aren't named, such as most elements' outer s, or in no orbital, as between the atoms. Most metals' empty p shells aren't projected on, so their neighbours' counts and shares take in part of that weight.", "The d shell of Sc is wide enough to take in part of the neighbours' states, so its weight in the filled states and at the Fermi level can be too high."], "values": {"filled_shells": {"Sc 3d": {"electrons_per_atom": 1.9, "centre_eV": -1.37, "lower_mark_eV": -3.0, "upper_mark_eV": -0.2}, "Zr 4d": {"electrons_per_atom": 3.0, "centre_eV": -1.62, "lower_mark_eV": -3.2, "upper_mark_eV": -0.3}, "Ru 4d": {"electrons_per_atom": 7.5, "centre_eV": -2.28, "lower_mark_eV": -3.2, "upper_mark_eV": -1.4}}, "states_at_the_fermi_level_per_eV_per_atom": 0.67, "mean_states_per_eV_per_atom_in_ranges_from_the_fermi_level": {"−1.5 to 0 eV": 0.93, "−0.3 to 0 eV": 1.06, "0 to 0.3 eV": 0.56, "0 to 1.5 eV": 0.87}, "shares_at_the_fermi_level_percent": {"Sc 3d": 51, "Zr 4d": 22, "Ru 4d": 8, "the rest": 18}, "states_at_the_fermi_level_per_eV_per_atom_of_its_element": {"Sc 3d": 0.68, "Zr 4d": 0.59, "Ru 4d": 0.22}}, "structure": {"cell": {"a": 3.309, "b": 4.812, "c": 10.069}, "sites": [["Sc", "4i", 0, 0, 0.2903], ["Zr", "2b", 0, 0.5, 0.5], ["Ru", "2d", 0.5, 0, 0.5]], "relaxed_in": "r²SCAN", "starting_structure": "a calculated one from the Alexandria database"}, "ground_state": {"method": "r²SCAN", "program": "our DFT code", "energy_above_hull_meV_per_atom": 32, "magnetic_order": "none"}, "notes_on_the_results": {"notes": ["Within 1.5 eV of the Fermi level the density of states, per eV and atom and averaged over about 0.1 eV, is highest (1.35) at +1.25 eV. Within 1.5 eV of the Fermi level it is lowest (0.53) at +0.25 eV."]}, "run_times": {"this_property": ["Our DFT code, r²SCAN single point with density of states (4 atoms, 11×11×11 k-mesh, 21×21×21 k-mesh for the density of states): 21 s on 16 vCPUs (Intel Xeon)."]}}